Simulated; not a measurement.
{"material": "amorphous SiO₂/largely crystalline HfO₂ with an oxide layer of 75% Ca and 25% Sc", "family": "dipole layers between amorphous silica and largely crystalline hafnia", "design": {"dopant": "Ca", "codopant": "Sc", "share": 25}, "added_cations_1e14_per_cm2": {"Ca": 5.44, "Sc": 1.81}, "method": "Learned potentials made this structure. NEP89 quenched the two films, and PET-MAD relaxed them, and then, with every mass set to 25 u, melted the middle of the stack at 5000 K, held it at 3200 K for 4.5 ps, cooled it to 1400 K in 9 ps and then to 100 K, and relaxed it. r²SCAN at 500 eV (PAW, Γ point, dipole correction) then relaxed it for up to 12 steps, towards 0.12 eV/Å. Atoms tagged 0 stayed where the potentials put them, and those tagged 2 moved as one body. The undoped stacks' and crystalline oxides' values were calculated beforehand in the DFT code, with the same PAW files. A threshold shift is the vacuum step of a blank, which is the same stack with a layer of HfO₂, less this stack's.", "check_against_measurements": "This method missed its check: for six elements, differences between mean shifts were 0.32 V off, where 0.25 was allowed and predicting no change gives 0.44. That supports a large change's direction, and not its size. The other quantities are unchecked. No measured shift was compared for Ca. Measured with Sc alone, in other stacks: −0.05 V for a whole film of its oxide, with fixed charge taken out (Adachi et al., ECS Transactions 11(4), 157, 2007).", "limits": "There is no silicon channel, gate metal or fixed charge, and the layer was put at the interface by hand. The potentials have no explicit long-range electrostatics. PET-MAD's energies favour large dipoles more than r²SCAN's do, so it probably exaggerates differences between layers. The slab's free faces can set its gap. The melt's height is fixed by an assumed volume for each oxide, which the added thickness mostly repeats.", "note": "This is one small glass. Its step scatters from glass to glass by 0.6 to 1.2 V, depending on the layer, so only the mean of many is a prediction. A state's shares are as the DFT code divides it among the atoms, and another division would give other shares.", "zero_of_the_shifts": "The blank only adds HfO₂ to HfO₂, which should shift nothing, yet its vacuum step lies 0.26 ± 0.05 V from that of the stack with no layer, for an unknown cause. So the zero of these shifts is unsure by about that much, and those from the blank were mostly more negative than the measured ones.", "threshold_shift_of_all_cells_V": {"mean": -0.64, "standard_error": 0.078, "cells": 128, "mean_from_the_stack_with_no_layer": -0.376}, "r2SCAN": {"vacuum_step_hafnia_less_silica_eV": 0.206, "slab_gap_eV": 3.827, "highest_filled_state_shares": {"O": 0.95, "Si": 0.0, "Hf": 0.04, "Sc": 0.0, "Ca": 0.0}, "lowest_empty_state_shares": {"O": 0.67, "Si": 0.27, "Hf": 0.0, "Sc": 0.0, "Ca": 0.05}, "threshold_shift_V": -1.233, "largest_force_left_eV_per_angstrom": 0.048, "dopants": {"Ca": {"effective_coordination_number": 4.85, "oxygen_bond_angstrom": 2.322, "share_of_its_oxygens_on_Si": 0.48, "share_of_its_oxygens_on_Hf": 0.63}, "Sc": {"effective_coordination_number": 4.81, "oxygen_bond_angstrom": 2.052, "share_of_its_oxygens_on_Si": 0.2, "share_of_its_oxygens_on_Hf": 0.8}}, "Si_O_Si_bridges": 43, "oxygens_on_one_Si": 10, "O_O_bonds": 0}, "structure_from_the_learned_potentials": {"cell_angstrom": [10.5, 10.5, 29.0], "elements": "O Si O Si O O O O O O Si O Si O O O O Si O Si O O O Si O O Si O O O O Si Si Si O O Si O Si O O O O O O O Si Si Si O Si O Si Si O Si O O O O Si O Si Si O O O O O O Si O O Hf O O O O O O O Hf O O Hf O O Hf Hf Hf Hf O O O O O Hf O O O O O Hf O Hf Hf Hf O Hf O Hf Hf O O O Hf O Hf Hf O O O O Hf O O O O O O Hf O O Hf O O Hf O O Hf Hf O O O Sc O O O Sc Ca O O O Ca Ca O Ca Ca O Ca O", "tags": "10001100010110110101101110011001111100011100111000100111100001000000010011211212221112221112221121211221212112211211211221221222211222112112221111111111111111111", "positions_angstrom": [[1.126, 3.902, 9.738], [8.499, 0.38, 6.718], [6.005, 5.307, 8.311], [9.253, 5.872, 7.253], [5.522, 2.227, 11.806], [1.31, 4.697, 14.634], [2.183, 1.842, 8.499], [8.112, 10.235, 8.162], [0.698, 2.908, 6.579], [6.302, 9.009, 9.691], [9.8, 2.844, 7.426], [10.38, 6.659, 10.798], [0.981, 2.348, 9.548], [5.594, 0.103, 7.692], [4.533, 4.284, 13.048], [8.125, 2.131, 12.156], [1.512, 9.627, 8.168], [7.242, 8.565, 10.956], [10.091, 1.973, 8.762], [9.074, 7.288, 10.082], [4.498, 4.19, 10.275], [7.318, 10.379, 5.706], [6.868, 0.987, 10.012], [4.377, 3.348, 11.714], [6.705, 9.057, 12.339], [7.854, 5.862, 6.421], [1.434, 7.113, 6.404], [9.909, 6.731, 13.432], [2.709, 8.38, 10.185], [1.994, 0.681, 6.139], [9.397, 4.352, 7.792], [0.543, 6.961, 12.337], [1.902, 1.523, 12.17], [5.413, 3.798, 14.412], [1.881, 6.077, 12.302], [1.066, 8.523, 12.288], [5.011, 2.874, 6.503], [5.503, 6.865, 6.203], [4.252, 7.87, 6.211], [7.623, 6.875, 10.852], [2.634, 0.063, 12.123], [0.841, 1.525, 10.961], [9.069, 6.907, 8.517], [4.816, 9.271, 5.495], [8.819, 8.858, 10.465], [2.954, 2.678, 11.737], [8.158, 2.582, 13.746], [2.5, 8.381, 8.559], [2.096, 2.129, 6.895], [8.59, 2.023, 6.696], [2.57, 8.939, 11.828], [5.71, 4.23, 5.922], [5.738, 3.947, 9.187], [0.631, 3.256, 14.606], [6.961, 3.758, 13.791], [6.962, 2.184, 11.048], [0.736, 2.681, 16.115], [1.685, 7.072, 8.024], [0.053, 6.23, 6.285], [9.991, 10.393, 6.412], [1.025, 9.971, 6.638], [7.0, 3.566, 10.152], [6.66, 10.376, 8.874], [6.28, 5.552, 6.71], [3.852, 8.416, 7.678], [5.303, 1.534, 5.621], [3.381, 3.003, 6.469], [5.571, 2.79, 8.048], [1.128, 8.597, 5.809], [1.412, 1.999, 13.676], [5.718, 0.02, 6.069], [2.946, 6.941, 5.718], [4.648, 0.699, 17.522], [6.271, 1.083, 16.106], [6.424, 9.173, 21.685], [10.061, 10.3, 17.894], [2.83, 2.558, 17.661], [6.421, 3.926, 21.686], [10.016, 5.175, 17.711], [8.174, 3.6, 23.497], [8.173, 8.852, 23.498], [4.671, 5.041, 21.98], [8.266, 7.761, 19.327], [5.888, 7.89, 17.906], [10.026, 1.157, 19.362], [9.922, 9.174, 21.682], [1.18, 1.158, 23.445], [8.172, 10.289, 21.972], [1.1, 3.707, 18.014], [3.159, 1.412, 19.326], [8.13, 4.174, 17.742], [9.925, 1.2, 21.491], [4.674, 1.158, 23.444], [2.92, 3.927, 21.687], [4.779, 2.517, 19.604], [1.361, 10.428, 19.756], [4.674, 10.288, 21.973], [3.162, 8.055, 18.334], [1.171, 3.598, 23.505], [1.256, 2.398, 19.54], [9.494, 2.755, 18.336], [6.423, 6.45, 21.495], [2.922, 7.704, 23.076], [8.154, 5.199, 19.71], [2.922, 2.451, 23.072], [6.407, 6.591, 16.077], [9.923, 2.454, 23.073], [1.063, 5.133, 19.848], [1.238, 9.079, 18.202], [1.168, 8.851, 23.499], [1.172, 5.039, 21.979], [9.973, 6.535, 19.295], [6.421, 5.382, 17.851], [2.925, 1.204, 21.484], [8.142, 0.398, 19.869], [2.746, 6.389, 19.367], [4.668, 3.598, 23.5], [6.51, 6.639, 19.396], [4.38, 9.086, 17.048], [9.926, 3.923, 21.686], [8.166, 1.161, 23.442], [1.102, 7.671, 19.721], [1.179, 6.411, 23.448], [1.171, 10.29, 21.971], [6.371, 6.842, 14.038], [2.927, 6.454, 21.492], [2.921, 9.179, 21.69], [9.922, 6.45, 21.495], [8.174, 6.41, 23.45], [6.719, 2.6, 17.631], [6.227, 1.065, 19.224], [6.421, 1.201, 21.486], [4.674, 8.848, 23.498], [6.424, 7.702, 23.077], [7.98, 7.822, 16.147], [2.44, 9.867, 16.75], [9.923, 7.706, 23.074], [4.67, 10.402, 19.871], [2.567, 5.17, 17.793], [6.421, 2.453, 23.07], [8.174, 5.04, 21.977], [4.673, 6.408, 23.454], [7.992, 5.082, 15.938], [4.648, 5.668, 19.804], [8.435, 8.977, 17.695], [10.324, 7.766, 17.554], [9.592, 3.307, 13.97], [7.071, 10.458, 17.55], [5.395, 8.575, 13.81], [9.847, 6.42, 15.74], [5.044, 4.906, 15.502], [4.945, 2.378, 15.013], [7.782, 1.473, 14.812], [4.604, 3.991, 17.831], [2.789, 1.375, 15.807], [3.731, 8.26, 12.702], [2.127, 5.636, 10.152], [3.171, 5.983, 14.24], [5.296, 10.036, 15.254], [7.917, 5.814, 12.976], [4.492, 7.623, 15.625]]}, "structure_after_r2SCAN": {"cell_angstrom": [10.5, 10.5, 29.0], "elements": "O Si O Si O O O O O O Si O Si O O O O Si O Si O O O Si O O Si O O O O Si Si Si O O Si O Si O O O O O O O Si Si Si O Si O Si Si O Si O O O O Si O Si Si O O O O O O Si O O Hf O O O O O O O Hf O O Hf O O Hf Hf Hf Hf O O O O O Hf O O O O O Hf O Hf Hf Hf O Hf O Hf Hf O O O Hf O Hf Hf O O O O Hf O O O O O O Hf O O Hf O O Hf O O Hf Hf O O O Sc O O O Sc Ca O O O Ca Ca O Ca Ca O Ca O", "tags": "10001100010110110101101110011001111100011100111000100111100001000000010011211212221112221112221121211221212112211211211221221222211222112112221111111111111111111", "positions_angstrom": [[1.102, 3.847, 9.816], [8.499, 0.38, 6.718], [6.005, 5.307, 8.311], [9.253, 5.872, 7.253], [5.531, 2.14, 11.701], [1.325, 4.514, 14.504], [2.183, 1.842, 8.499], [8.112, 10.235, 8.162], [0.698, 2.908, 6.579], [6.36, 9.015, 9.711], [9.8, 2.844, 7.426], [10.499, 6.651, 10.697], [0.977, 2.304, 9.56], [5.594, 0.103, 7.692], [4.5, 4.111, 12.975], [8.191, 2.003, 12.014], [1.512, 9.627, 8.168], [7.337, 8.551, 10.952], [10.091, 1.973, 8.762], [9.156, 7.288, 10.075], [4.472, 4.147, 10.231], [7.318, 10.379, 5.706], [6.872, 1.052, 9.897], [4.358, 3.226, 11.625], [6.818, 9.038, 12.338], [7.854, 5.862, 6.421], [1.434, 7.113, 6.404], [9.95, 6.565, 13.282], [2.735, 8.316, 10.156], [1.994, 0.681, 6.139], [9.397, 4.352, 7.792], [0.628, 6.853, 12.267], [1.945, 1.358, 12.051], [5.451, 3.568, 14.263], [1.964, 5.969, 12.232], [1.147, 8.414, 12.298], [5.011, 2.874, 6.503], [5.503, 6.865, 6.203], [4.252, 7.87, 6.211], [7.714, 6.865, 10.836], [2.719, -0.066, 12.044], [0.851, 1.351, 10.879], [9.069, 6.907, 8.517], [4.816, 9.271, 5.495], [8.903, 8.856, 10.443], [2.969, 2.506, 11.548], [8.223, 2.408, 13.612], [2.5, 8.381, 8.559], [2.096, 2.129, 6.895], [8.59, 2.023, 6.696], [2.641, 8.814, 11.798], [5.71, 4.23, 5.922], [5.738, 3.947, 9.187], [0.685, 3.058, 14.461], [6.981, 3.539, 13.615], [6.987, 2.175, 10.987], [0.784, 2.409, 15.924], [1.685, 7.072, 8.024], [0.053, 6.23, 6.285], [9.991, 10.393, 6.412], [1.025, 9.971, 6.638], [7.002, 3.606, 10.163], [6.66, 10.376, 8.874], [6.28, 5.552, 6.71], [3.852, 8.416, 7.678], [5.303, 1.534, 5.621], [3.381, 3.003, 6.469], [5.571, 2.79, 8.048], [1.128, 8.597, 5.809], [1.48, 1.842, 13.536], [5.718, 0.02, 6.069], [2.946, 6.941, 5.718], [4.717, 0.473, 17.283], [6.342, 0.811, 15.879], [6.545, 8.736, 21.386], [10.186, 9.959, 17.588], [2.923, 2.258, 17.418], [6.543, 3.489, 21.387], [10.121, 4.821, 17.446], [8.296, 3.163, 23.198], [8.295, 8.415, 23.199], [4.793, 4.604, 21.681], [8.39, 7.369, 19.058], [5.991, 7.518, 17.703], [10.144, 0.785, 19.082], [10.044, 8.737, 21.383], [1.302, 0.721, 23.146], [8.294, 9.852, 21.673], [1.209, 3.38, 17.806], [3.264, 1.04, 19.039], [8.257, 3.827, 17.474], [10.047, 0.763, 21.192], [4.796, 0.721, 23.145], [3.041, 3.49, 21.388], [4.868, 2.132, 19.395], [1.474, 10.041, 19.472], [4.795, 9.851, 21.674], [3.281, 7.713, 18.072], [1.292, 3.161, 23.206], [1.363, 2.013, 19.285], [9.582, 2.4, 18.118], [6.544, 6.014, 21.196], [3.044, 7.267, 22.778], [8.279, 4.799, 19.433], [3.044, 2.014, 22.773], [6.51, 6.302, 15.883], [10.044, 2.017, 22.774], [1.198, 4.745, 19.553], [1.357, 8.715, 17.932], [1.29, 8.414, 23.2], [1.294, 4.602, 21.68], [10.091, 6.171, 19.031], [6.561, 5.021, 17.592], [3.047, 0.767, 21.186], [8.264, -0.053, 19.541], [2.876, 6.036, 19.076], [4.79, 3.161, 23.202], [6.638, 6.248, 19.143], [4.55, 8.83, 16.913], [10.047, 3.486, 21.387], [8.287, 0.724, 23.143], [1.223, 7.296, 19.448], [1.3, 5.974, 23.15], [1.293, 9.853, 21.672], [6.426, 6.556, 13.827], [3.049, 6.017, 21.193], [3.043, 8.742, 21.391], [10.044, 6.013, 21.196], [8.296, 5.973, 23.151], [6.83, 2.246, 17.411], [6.339, 0.699, 18.975], [6.542, 0.764, 21.187], [4.795, 8.411, 23.199], [6.545, 7.265, 22.778], [8.069, 7.532, 15.911], [2.583, 9.566, 16.547], [10.044, 7.269, 22.775], [4.799, 9.971, 19.53], [2.67, 4.864, 17.481], [6.542, 2.016, 22.771], [8.296, 4.603, 21.678], [4.794, 5.97, 23.155], [8.096, 4.776, 15.671], [4.763, 5.262, 19.5], [8.547, 8.664, 17.48], [10.423, 7.422, 17.301], [9.654, 3.136, 13.808], [7.049, 10.046, 17.268], [5.479, 8.326, 13.69], [9.954, 6.102, 15.534], [5.107, 4.65, 15.377], [5.013, 2.124, 14.812], [7.878, 1.261, 14.64], [4.723, 3.642, 17.633], [2.883, 1.06, 15.578], [3.82, 8.1, 12.587], [2.203, 5.559, 10.102], [3.224, 5.775, 14.263], [5.309, 9.81, 15.05], [8.009, 5.57, 12.834], [4.62, 7.379, 15.456]]}, "run_times": ["melt and quench of 2 cells with the learned potential PET-MAD, 64 runs (161 atoms): 2,062 to 7,058 s each on 4 vCPUs (AMD EPYC, Intel Xeon).", "r²SCAN relaxation, 128 runs (161 atoms): 92 to 856 s each on 16 vCPUs (AMD EPYC, Intel Xeon).", "HSE06 single point, 4 runs (161 atoms): 427 to 442 s each on 16 vCPUs (AMD EPYC)."]}